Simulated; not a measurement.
{"formula": "Ti3Cu4In", "space_group": "P4/mmm", "property": "electric field gradients and quadrupole couplings", "method": {"name": "r²SCAN", "program": "dft", "known_error": "In our tests on 74 crystals, none a known magnet or with a U, 83 quadrupole couplings lay typically 10% from the measured ones, but small ones can be far off, and in four salts with nearly degenerate d orbitals Fe's Mössbauer splittings were mostly 1.6 to 3 times too large."}, "notes": ["The gradients are for atoms at rest. Vzz is the tensor's principal value of largest size. A coupling is the size of eQVzz/h, for the isotope's tabulated quadrupole moment Q (Stone, IAEA, INDC(NDS)-0833, 2021). A site's number counts its element's sites in the structure's order.", "Spin–orbit coupling is left out, which can move the gradients at and beside In. In our tests it moved some heavy elements' by next to nothing, and Bi's in Bi₂Se₃ by over half.", "The gradients are those of the magnetic state, whose order, uneven filling of the orbitals or slight distortion can give a site a gradient or an asymmetry that the structure's symmetry forbids. Where it makes a site's atoms differ, the largest is given. An NQR line leaves out the hyperfine field of that order, which would split it.", "The remaining notes are on the crystal's structure and ground state.", "r²SCAN can give a metal moments that are too large, or that the real one lacks, and can choose the wrong order."], "caution": "Some of these results are doubtful; see the notes after them.", "structure": {"cell": {"a": 4.236, "c": 6.552}, "sites": [["Ti", "1a", 0, 0, 0], ["Ti", "1b", 0, 0, 0.5], ["Ti", "1c", 0.5, 0.5, 0], ["Cu", "4i", 0, 0.5, 0.2506], ["In", "1d", 0.5, 0.5, 0.5]], "relaxed_in": "r²SCAN", "starting_structure": "a calculated one from the Alexandria database"}, "values": {"sites": {"Ti1": {"Vzz_1e21_V_per_m2": -1.0, "asymmetry": 0.0, "isotope": "49Ti", "quadrupole_coupling_size_MHz": 5.99, "highest_NQR_line_MHz": 1.28}, "Ti2": {"Vzz_1e21_V_per_m2": -2.46, "asymmetry": 0.0, "isotope": "49Ti", "quadrupole_coupling_size_MHz": 14.7, "highest_NQR_line_MHz": 3.14}, "Ti3": {"Vzz_1e21_V_per_m2": 4.26, "asymmetry": 0.0, "isotope": "49Ti", "quadrupole_coupling_size_MHz": 25.5, "highest_NQR_line_MHz": 5.45}, "Cu": {"Vzz_1e21_V_per_m2": 1.2, "asymmetry": 0.8, "Vzz_axis": "at right angles to c", "isotope": "63Cu", "quadrupole_coupling_size_MHz": 6.37, "highest_NQR_line_MHz": 3.51}, "In": {"Vzz_1e21_V_per_m2": 8.53, "asymmetry": 0.0, "isotope": "115In", "quadrupole_coupling_size_MHz": 159, "highest_NQR_line_MHz": 26.5}}}, "ground_state": {"method": "r²SCAN", "program": "dft", "energy_above_hull_meV_per_atom": 92, "magnetic_order": "ferromagnetic", "kind_of_order_is_decided_in_this_method": false}, "notes_on_the_results": {"notes": ["By Löwdin's projections, Cu's d orbitals hold 9.68 electrons, and dxy + dx²−y² − (dxz + dyz)/2 − dz² is −0.01, with z along the axis of Vzz. These counts move charge from anions to cations, so they compare only between sites with like neighbours, and to about 0.03 electron. A positive imbalance makes Vzz more positive, but uneven p orbitals, which aren't counted, often outweigh it.", "At Ti1, Ti2, Ti3 and In, a coarser mesh of k-points may change the gradient by up to a quarter, or by 0.04 × 10²¹ V/m² where it is small.", "The remaining notes are on the crystal's structure and ground state.", "The magnetic order is undecided, since the lowest states are too close to rank with confidence."]}, "run_times": {"this_property": ["r²SCAN single point with electric field gradients, 2 runs (8 atoms, spin-polarised): 52 s (1,620 k-points) and 58 s (3,388 k-points) on 16 vCPUs.", "r²SCAN single point (8 atoms, 784 k-points, spin-polarised): 85 s on 4 vCPUs (AMD EPYC).", "Together these used 35 vCPU-minutes."]}}